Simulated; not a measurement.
{"formula": "Cu6Sn5", "space_group": "C2/c", "property": "barrier to an atom's migration", "of": {"atom": "Cu", "mechanism": "vacancy", "path": "the easiest"}, "method": {"name": "r²SCAN in a supercell, on paths from nudged elastic bands in the learned potential PET-MAD", "program": "The DFT code, with UPET 0.3.1 and ASE 3.30 for the paths", "known_error": "For vacancies in eight pure metals in our tests, plain r²SCAN missed measured barriers by 0.12 eV on average."}, "notes": ["The barrier is the least energy, above the lowest form of one isolated vacancy, at which the hops that were found join into an endless path. The energy to make the vacancy, its binding to other defects, and zero-point motion are left out.", "The supercell has 66 atoms and repeats every 9.8 Å, with the crystal's lattice held. The vacancy is neutral, since the crystal is a metal.", "The potential's own values, the neighbours at the saddle and the size corrections come from structures that the learned potential PET-MAD relaxed and DFT didn't. The potential was trained on r²SCAN.", "Each energy has its own size correction, for the strain between the defect and its periodic copies, which the potential finds in a cell of 264 atoms.", "An element's sites are numbered in the order in which the structure lists them.", "Fixed settings of the search for hops, unless a run says otherwise: BFGS relaxes the defect's forms to 0.015 eV/Å or for 150 steps, whichever comes first. A band starts with 5 to 9 images between its ends, and has springs of 1 eV/Å² and the improved tangent. FIRE moves it to 0.3 eV/Å or for 25 steps, and then, with its top image climbing and looser limits for the others, to 0.04 eV/Å or for 80 steps. A band that passes a resting place is split there. A top image that hasn't settled is then moved on its own, by BFGS. A hop is given up if its ends relax to other places, if over 0.12 eV/Å is left on its top image, or if an atom jumps over 2.2 Å between images. In a larger cell BFGS relaxes each form and saddle to 0.01 eV/Å or for 110 steps, with a saddle kept from moving along its band. Any band still running 120 minutes into the search is stopped, and so is any relaxation at 180 minutes.", "Fixed settings of DFT's correction of a hop: it takes up to 10 quasi-Newton steps, which start from the potential's force constants and move no atom over 0.2 Å. They end once the next is predicted to change the energy by under 0.02 eV, or 0.06 after the last that is allowed, and that change is added. A saddle whose first forces reach 0.15 eV/Å (rms) is also tested by a step off it, if any step is left.", "The values leave out spin–orbit coupling.", "The remaining notes are on the crystal's structure and ground state.", "r²SCAN puts grey tin, the reference for Sn, about 0.1 eV per atom too far below white tin, the metal (against the real difference in Mehl et al., arXiv:2010.07168). So a metal's formation energy can be about 0.1 eV too high for each Sn atom, as our fit to measured intermetallics also finds, with a wide scatter. That changes its energy above the hull only where elemental Sn is a competing phase."], "values": {"barrier_eV": 1.04, "path_crosses_the_crystal": "along c", "hops_calculated_in_DFT": [{"between": "Cu2 and Cu1", "length_Å": 2.73, "direction": "in the bc plane", "saddle_above_the_lowest_form_eV": 1.04}, {"between": "Cu1 and Cu4", "length_Å": 2.52, "direction": "along [2 0 −1]", "saddle_above_the_lowest_form_eV": 1.07}, {"between": "Cu2 and Cu4", "length_Å": 2.65, "saddle_above_the_lowest_form_eV": 1.24}], "neighbours_of_the_moving_atom": {"at_the_limiting_saddle": "1 Cu at 2.43 Å and 3 Sn at 2.48 to 2.52 Å", "nearest_other_atom_there": "Cu at 2.90 Å", "nearest_Cu_there_had_they_not_moved": "2.38 Å", "nearest_Cu_when_it_is_on_its_lattice_site": "4 at 2.52 to 2.72 Å"}, "size_correction_in_the_barrier_eV": 0.01, "by_the_learned_potential_alone": {"barrier_eV": 1.07, "energies_along_the_limiting_hop_without_size_correction_eV": [0.0, 0.25, 0.77, 1.06, 0.87, 0.46, 0.26], "limiting_hop_bows_by_Å": 0.2}}, "structure": {"cell": {"a": 10.985, "b": 7.275, "c": 9.833, "beta": 98.59}, "sites": [["Cu", "4a", 0, 0, 0], ["Cu", "4e", 0, 0.1616, 0.25], ["Cu", "8f", 0.1014, 0.475, 0.2034], ["Cu", "8f", 0.1937, 0.0045, 0.8915], ["Sn", "4e", 0, 0.8012, 0.25], ["Sn", "8f", 0.1081, 0.3373, 0.4707], ["Sn", "8f", 0.2136, 0.1557, 0.143]], "relaxed_in": "r²SCAN", "starting_structure": "a measured one from the Crystallography Open Database"}, "ground_state": {"method": "r²SCAN", "program": "dft", "energy_above_hull_meV_per_atom": 19, "magnetic_order": "none"}, "notes_on_the_results": {"notes": ["As the potential relaxes it, without DFT, the vacancy is lowest at Cu2. It is 0.25 eV higher at Cu3, 0.26 eV higher at Cu1 and 0.37 eV higher at Cu4.", "For the lowest vacancy, the limiting saddle and the other saddles, DFT's energy is that of a structure which the potential relaxed and DFT didn't, since DFT's forces on it were already small. Only hops between Cu's own sites were tried, though in an alloy a path through another element's may be lower.", "On the potential's vacancy and saddle, r²SCAN found forces of 0.03 eV/Å (rms), so small that the energy to be gained by relaxing was only estimated.", "Joining hops into one network in all three directions takes 1.34 eV, by a calculation that rests partly on structures which only the potential relaxed.", "In the supercell the potential has 1.06 eV for the saddle that limits its own easiest path, and on the same structures, with no atom moved, a second potential, PET-OMat, has 0.89 eV.", "The search follows a limited number of forms and hops, and can miss a lower path. Of 6 candidate hops, all were followed to a saddle."]}, "run_times": {"this_property": ["The learned potential PET-MAD, relaxations and nudged elastic bands for a vacancy's hops (65 atoms, at least 6 paths, minima and saddles relaxed again with 263 atoms): 2.8 min on 16 vCPUs (AMD EPYC).", "The learned potential PET-MAD, finite-difference Hessian to precondition DFT's steps, 4 runs (65 atoms): 42 to 54 s each on 4 vCPUs, summing to 3.1 min.", "r²SCAN single point, 4 runs (65 atoms, 48 k-points): 2.4 to 3.1 min each on 16 vCPUs, summing to 12 min.", "Together these used 4.0 vCPU-hours."]}}